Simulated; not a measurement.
{"formula": "C7H11NO7", "space_group": "P2_1", "property": "band gap", "method": {"name": "HSE06, without phonons or spin–orbit coupling, but for the values that name the coupling", "program": "dft", "known_error": "In our tests on crystals of molecules or rare-gas atoms, HSE06's gap was 2 to 4.6 eV narrower than our G₀W₀'s and 3.8 narrower than one measured band gap, though 0.3 above one edge of absorption."}, "notes": ["HSE06's band edges were sought on its k-mesh, at points where the ground state's bands lie at or near their edges, and where its own levels pointed to a narrower gap. So a place that symmetry doesn't fix is usually taken from those bands, and is only rough.", "Coordinates of k are in the reciprocal axes of the conventional cell."], "structure": {"cell": {"a": 6.98, "b": 6.244, "c": 10.045, "beta": 96.17}, "sites": [["C", "2a", 0.0153, 0, 0.4989], ["C", "2a", 0.1869, 0.4724, 0.1337], ["C", "2a", 0.1992, 0.4932, 0.5165], ["C", "2a", 0.2894, 0.5903, 0.7615], ["C", "2a", 0.3056, 0.6704, 0.1805], ["C", "2a", 0.3254, 0.535, 0.6233], ["C", "2a", 0.4849, 0.1135, 0.7795], ["H", "2a", 0.0134, 0.5489, 0.7134], ["H", "2a", 0.0785, 0.0557, 0.8387], ["H", "2a", 0.1585, 0.8713, 0.0338], ["H", "2a", 0.1894, 0.3568, 0.2156], ["H", "2a", 0.2488, 0.3972, 0.0498], ["H", "2a", 0.2596, 0.4542, 0.4248], ["H", "2a", 0.2444, 0.7456, 0.2647], ["H", "2a", 0.3023, 0.0141, 0.6359], ["H", "2a", 0.3554, 0.7564, 0.9868], ["H", "2a", 0.3778, 0.9598, 0.0957], ["H", "2a", 0.4776, 0.5312, 0.6094], ["O", "2a", 0.002, 0.036, 0.9133], ["O", "2a", 0.0931, 0.9939, 0.6181], ["O", "2a", 0.1098, 0.0117, 0.3981], ["O", "2a", 0.1171, 0.5847, 0.7977], ["O", "2a", 0.3635, 0.1389, 0.8574], ["O", "2a", 0.4294, 0.6405, 0.8428], ["O", "2a", 0.4515, 0.0377, 0.6584], ["N", "2a", 0.2974, 0.8251, 0.0684]], "relaxed_in": "r²SCAN+rVV10", "starting_structure": "a measured one from the Crystallography Open Database"}, "values": {"band_gap_eV": 4.82, "gap_type": "indirect, but nearly direct", "valence_top_at": "zone-boundary point k = (0, 0, 0.5)", "conduction_bottom_at": "near k = (0, 0.4, 0)", "least_direct_gap_eV": 4.84, "least_direct_gap_at": "zone-boundary point k = (0, 0, 0.5)", "band_gap_with_spin_orbit_eV": 4.82}, "ground_state": {"method": "r²SCAN+rVV10", "program": "dft", "energy_above_hull_meV_per_atom": 159, "band_gap_eV": 3.54, "magnetic_order": "none"}, "notes_on_the_results": {"notes": ["Spin–orbit coupling doesn't change the gap in r²SCAN on this structure, and so is taken not to change HSE06's.", "The remaining notes are on the crystal's structure and ground state.", "Its volume ends 8% smaller than in the measured structure from which it began. The calculation leaves out thermal and zero-point expansion."]}, "run_times": {"this_property": ["HSE06 single point with band energies (52 atoms, 18 k-points, bands at 9 k-points): 46 s on 16 vCPUs (AMD EPYC).", "r²SCAN single point, 2 runs (52 atoms): 9 s (24 k-points) and 16 s (90 k-points) on 16 vCPUs (AMD EPYC).", "r²SCAN single point with band energies, 2 runs (52 atoms, 24 k-points): 17 s (bands at 62 k-points) and 17 s (bands at 30 k-points) on 16 vCPUs.", "r²SCAN+SOC single point with band energies (52 atoms, 24 k-points, with a search for the band edges over many further k-points): 88 s on 16 vCPUs (AMD EPYC).", "Together these used 51 vCPU-minutes.", "Of these, the runs added for a study of the band edges with spin–orbit coupling (methods run: r²SCAN, r²SCAN+SOC) used 39 vCPU-minutes.", "A calculation may also rest on runs that weren't added for it."]}}